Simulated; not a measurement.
{"formula": "RbKUO4", "space_group": "I4mm", "property": "orbital make-up of the electronic states", "method": {"name": "r²SCAN, with Löwdin's projections of the states", "program": "our DFT code", "known_error": "In our tests on 61 crystals, our DFT code and VASP agreed within 0.05 eV on a centre and 1 point on a share nine times in ten, but another choice of orbitals often changes a share by 10 to 60% of itself, and typically moves a centre by 0.1 eV, or by 0.3 for an early metal's d and 0.7 for a metal's p."}, "notes": ["Our DFT code projects the states on free atoms' orbitals, made orthogonal by Löwdin's method, and our own script averages over energy, so counts and shares are approximate.", "A shell's centre is the mean energy of the middle 80% of its filled states, over all its element's atoms, and its marks are the means around their 10% and 90% points. Its count includes its share of the bonds, so a formally empty shell has one too.", "What a shell has below the lowest energy that is counted, as in the 2s bands of N, O and F, is left out, so its count can be short.", "Energies are from the valence-band top, and states are counted down to −12 eV, or −17 for Rb 4p and K 3p. A shell may have gaps between its marks, so its centre is a mean and needn't be a level. Weight in a distant band can pull a mark far out, and the centre too.", "In reality the 5f states of U are much changed by spin–orbit coupling and by correlation, which are left out, so their figures are only a rough guide.", "The shares of the highest filled and the lowest empty state are means over any states that are degenerate with them. Those within 0.3 eV can differ, since a flatter band nearby can outweigh that state.", "The rest of the states lies in shells that aren't named, such as most elements' outer s, or in no orbital, as between the atoms. Most metals' empty p shells aren't projected on, so their neighbours' counts and shares take in part of that weight.", "The d shell of U is wide enough to take in part of the neighbours' states, so its weight in the filled states can be too high.", "These states are calculated without spin–orbit coupling, which would split Rb 4p.", "The remaining notes are on the crystal's structure and ground state.", "Where empty 5f levels set the gap, that in r²SCAN can be far narrower than a hybrid functional's, and we haven't tested it against measurement.", "With spin–orbit coupling a gap in r²SCAN is usually too narrow, so it needn't be nearer the real one than the gap without."], "structure": {"cell": {"a": 4.352, "c": 13.611}, "sites": [["Rb", "2a", 0, 0, 0], ["K", "2a", 0, 0, 0.3031], ["U", "2a", 0, 0, 0.6546], ["O", "2a", 0, 0, 0.5125], ["O", "2a", 0, 0, 0.7959], ["O", "4b", 0, 0.5, 0.1563]], "relaxed_in": "r²SCAN", "starting_structure": "a calculated one from the Alexandria database"}, "values": {"filled_shells": {"Rb 4p": {"electrons_per_atom": 5.9, "centre_eV": -9.53, "lower_mark_eV": -9.6, "upper_mark_eV": -9.4}, "K 3p": {"electrons_per_atom": 6.0, "centre_eV": -12.53, "lower_mark_eV": -12.6, "upper_mark_eV": -12.4}, "U 6d": {"electrons_per_atom": 1.7, "centre_eV": -3.15, "lower_mark_eV": -4.1, "upper_mark_eV": -2.3}, "U 5f": {"electrons_per_atom": 2.5, "centre_eV": -1.9, "lower_mark_eV": -2.8, "upper_mark_eV": -0.6}, "O 2p": {"electrons_per_atom": 4.7, "centre_eV": -2.09, "lower_mark_eV": -3.5, "upper_mark_eV": -0.6}}, "shares_within_0.3_eV_of_the_valence_band_top_percent": {"O 2p": 78, "U 5f": 12, "the rest": 10}, "shares_within_0.3_eV_of_the_conduction_band_bottom_percent": {"U 5f": 99}, "shares_of_the_highest_filled_state_percent": {"O 2p": 77, "U 5f": 12, "the rest": 11}, "shares_of_the_lowest_empty_state_percent": {"U 5f": 99, "the rest": 1}}, "ground_state": {"method": "r²SCAN", "program": "our DFT code", "energy_above_hull_meV_per_atom": 4, "magnetic_order": "none"}, "notes_on_the_results": {"notes": ["The highest energy at which Rb 4p holds most of the states is −9.38 eV, and the next band begins 5.10 eV above that. The highest energy at which K 3p holds most of the states is −12.38 eV, and the next band begins 2.65 eV above that."]}, "run_times": {"this_property": ["Our DFT code, r²SCAN single point with density of states (7 atoms, 6×6×6 k-mesh, 14×14×14 k-mesh for the density of states): 18 s on 16 vCPUs (Intel Xeon)."]}}